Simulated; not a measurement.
{"formula": "Ni2PdF6", "space_group": "P-31m", "property": "electric field gradients and quadrupole couplings", "method": {"name": "r²SCAN+U (U = 2.4 eV on Ni)", "program": "dft", "known_error": "In our tests on 74 crystals, none a known magnet or with a U, 83 quadrupole couplings lay typically 10% from the measured ones, but small ones can be far off, and in four salts with nearly degenerate d orbitals Fe's Mössbauer splittings were mostly 1.6 to 3 times too large."}, "notes": ["The gradients are for atoms at rest. Vzz is the tensor's principal value of largest size.", "The gradients are those of the magnetic state, whose order, uneven filling of the orbitals or slight distortion can give a site a gradient or an asymmetry that the structure's symmetry forbids. Where it makes a site's atoms differ, the largest is given.", "The remaining notes are on the crystal's structure and ground state.", "r²SCAN+U can choose the wrong magnetic order, or give one to a crystal that really has none."], "caution": "The crystal's structure or ground state is in some doubt; see the notes after the results.", "values": {"sites": {"Ni": {"Vzz_1e21_V_per_m2": 0.0}, "Pd": {"Vzz_1e21_V_per_m2": null}, "F": {"Vzz_1e21_V_per_m2": -9.84, "asymmetry": 0.68}}}, "structure": {"cell": {"a": 5.176, "c": 4.636}, "sites": [["Ni", "2c", "1/3", "2/3", 0], ["Pd", "1b", 0, 0, 0.5], ["F", "6k", 0.3481, 0, 0.2317]], "relaxed_in": "r²SCAN+U (U = 2.4 eV on Ni)", "starting_structure": "a calculated one from the Alexandria database"}, "ground_state": {"method": "r²SCAN+U", "program": "dft", "energy_above_hull_meV_per_atom": 14, "magnetic_order": "ferrimagnetic"}, "notes_on_the_results": {"notes": ["In 10²¹ V/m², Vzz comes out as −0.53 (asymmetry 0.00) at Pd. That isn't given as a value, since it's what is left of large parts that cancel, on which our codes have disagreed.", "At Ni, Vzz is under 0.005 in size, and is counted as zero.", "The remaining notes are on the crystal's structure and ground state.", "The crystal has moments on Pd, which has no U, and in our tests on such compounds the gap in r²SCAN+U was typically a third of HSE06's."]}, "run_times": {"this_property": ["r²SCAN+U single point with electric field gradients (9 atoms, 392 k-points, spin-polarised): 26 s on 4 vCPUs (AMD EPYC)."]}}